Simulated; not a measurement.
{"formula": "TlCaSCl", "space_group": "R3m", "property": "relaxed structure and formation energy", "method": {"name": "r²SCAN+rVV10", "program": "our DFT code", "known_error": "On layered crystals in our tests, it missed measured formation enthalpies by 0.08 eV per atom and volumes by 1.9% on average. Its competing phases and elements may have used any of our builds. Put on one zero, their energies agreed within 0.13 meV per atom in nine of ten, but about one magnetic run in fifty ended in another state."}, "notes": ["A learned potential took the relaxation's first steps, and DFT finished it. No distortion of lower symmetry was looked for, except any that an order of spins or orbitals brings, so the crystal may be unstable against one.", "The values with spin–orbit coupling rest on a further run, with no atom moved. All the others leave it out. In our tests on six compounds, our DFT code and VASP differed by 0.01 eV per atom on average in the coupling's effect on the formation energy.", "The hull is built from a list of measured and predicted phases of these elements, in the same method. Most of those were relaxed by a learned potential and then loosely by DFT, which in a few left the potential's cell as it was.", "Without spin–orbit coupling, which lowers free atoms of Tl, Pb, Bi and Po, the cohesive energy is too high.", "Our list of phases has no other structure of this formula, so none was compared.", "Without spin–orbit coupling, the gap in r²SCAN+rVV10 of a halide of Tl or Pb is typically about 10% too narrow.", "With spin–orbit coupling a gap in r²SCAN+rVV10 is usually too narrow, so it needn't be nearer the real one than the gap without."], "structure": {"cell": {"a": 4.041, "c": 23.308}, "sites": [["Tl", "3a", 0, 0, 0], ["Ca", "3a", 0, 0, 0.1887], ["S", "3a", 0, 0, 0.5868], ["Cl", "3a", 0, 0, 0.7892]], "relaxed_in": "r²SCAN+rVV10", "before_relaxation": {"source": "a calculated one from the Alexandria database", "space_group": "R3m", "cell": {"a": 4.111, "c": 24.034}, "sites": [["Tl", "3a", 0, 0, 0], ["Ca", "3a", 0, 0, 0.1932], ["S", "3a", 0, 0, 0.5893], ["Cl", "3a", 0, 0, 0.7961]]}}, "values": {"formation_energy_eV_per_atom": -1.83, "energy_above_hull_meV_per_atom": 20, "cohesive_energy_eV_per_atom": 4.07, "band_gap_eV": 2.82, "gap_is_direct": false, "least_direct_gap_eV": 3.48, "density_g_per_cm3": 4.72, "volume_Å3_per_atom": 27.46, "magnetic_order": "none", "formation_energy_with_spin_orbit_eV_per_atom": -1.796, "band_gap_with_spin_orbit_eV": 2.68, "least_direct_gap_with_spin_orbit_eV": 3.35, "dimensions_of_bonding": 2, "is_polar": true, "nearest_neighbours_Å": {"Ca–S": 2.78, "Ca–Cl": 2.8, "Tl–S": 2.98}, "neighbours": {"Tl": "3 S at 2.98 Å [TlS₃ trigonal pyramid]", "Ca": "3 S at 2.78 Å and 3 Cl at 2.80 Å [CaS₃Cl₃ octahedron, angles 87 to 93°]", "S": "3 Ca at 2.78 Å and 3 Tl at 2.98 Å", "Cl": "3 Ca at 2.80 Å"}, "lowest_mixture_of_other_formulas": [{"formula": "CaS", "space_group": "Fm-3m", "share_of_atoms": 0.5, "formation_energy_eV_per_atom": -2.485, "structure_is_from": "the Materials Project"}, {"formula": "TlCl", "space_group": "Pm-3m", "share_of_atoms": 0.5, "formation_energy_eV_per_atom": -1.214, "structure_is_from": "the Materials Project"}], "energy_above_that_mixture_meV_per_atom": 20}, "notes_on_the_results": {"notes": ["Through its 3 S, Tl shares edges with 3 Ca, and corners with 6 Tl (Tl–S–Tl 85°) and 3 Ca. Through its 3 S and 3 Cl, Ca shares edges with 3 Tl and 6 Ca, and corners with 3 Tl.", "The strongest bonds, judged by their lengths, form layers, and the shortest contact between those is Tl–Cl at 3.69 Å.", "The formation energy is relative to hcp Tl, fcc Ca, orthorhombic S₈ and Cl₂ molecules.", "No moments survive from a start with parallel spins.", "The band gap is indirect, from the zone-boundary point k = (0, 0, 1.5) to the zone-boundary point k = (0.5, 0, 0.5). The least direct gap lies at the zone-boundary point k = (0, 0, 1.5). Here k is in the reciprocal axes of the conventional cell."]}, "run_times": {"relaxation_and_ground_state": ["The learned potential PET-MAD, first guess at the structure, which DFT may not use (4 atoms): 11 s on 4 vCPUs (Intel Xeon).", "Our DFT code, r²SCAN+rVV10 single point, 2 runs (4 atoms): 9 s (64 k-points) and 10 s (100 k-points, spin-polarised) on 4 vCPUs (Intel Xeon).", "Our DFT code, r²SCAN+rVV10 relaxation, 2 runs (4 atoms): 10 s (100 k-points, 8 steps) and 16 s (392 k-points, 2 steps) on 4 vCPUs (Intel Xeon).", "Our DFT code, r²SCAN+rVV10 single point with band energies, 2 runs (4 atoms, 100 k-points): 13 s (bands at 27 k-points) and 17 s (bands at 68 k-points) on 4 vCPUs (Intel Xeon).", "Our DFT code, r²SCAN+rVV10+SOC single point with band energies (4 atoms, 64 k-points, bands at 10 k-points): 13 s on 4 vCPUs (Intel Xeon).", "Our DFT code, r²SCAN+rVV10+SOC single point with band energies (4 atoms, 64 k-points, with a search for the band edges over many further k-points): 8 s on 16 vCPUs (Intel Xeon).", "Together these used 8.7 vCPU-minutes."]}}